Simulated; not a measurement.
{"formula": "PtSbS", "space_group": "P2_13", "property": "orbital make-up of the electronic states", "method": {"name": "r²SCAN, with Löwdin's projections of the states", "program": "our DFT code", "known_error": "In our tests on 61 crystals, our DFT code and VASP agreed within 0.05 eV on a centre and 1 point on a share nine times in ten, but another choice of orbitals often changes a share by 10 to 60% of itself, and typically moves a centre by 0.1 eV, or by 0.3 for an early metal's d and 0.7 for a metal's p."}, "notes": ["Our DFT code projects the states on free atoms' orbitals, made orthogonal by Löwdin's method, and our own script averages over energy, so counts and shares are approximate.", "A shell's centre is the mean energy of the middle 80% of its filled states, over all its element's atoms, and its marks are the means around their 10% and 90% points. Its count includes its share of the bonds, so a formally empty shell has one too.", "Energies are from the Fermi level, and states are counted down to −12 eV, or −17 for Sb 5s, Sb 5p and S 3p. A shell may have gaps between its marks, so its centre is a mean and needn't be a level. Weight in a distant band can pull a mark far out, and the centre too.", "Densities of states are of both spins, and are converged to about 5%, except beside narrow peaks and in dips. Those at the Fermi level are averaged over about 0.1 eV, so beside a steep edge they take in its tail.", "The rest of the states lies in shells that aren't named, such as most elements' outer s, or in no orbital, as between the atoms. Most metals' empty p shells aren't projected on, so their neighbours' counts and shares take in part of that weight.", "These states are calculated without spin–orbit coupling, which would split Pt 5d and Sb 5p."], "values": {"filled_shells": {"Pt 5d": {"electrons_per_atom": 8.9, "centre_eV": -4.12, "lower_mark_eV": -6.3, "upper_mark_eV": -2.3}, "Sb 5s": {"electrons_per_atom": 1.7, "centre_eV": -9.91, "lower_mark_eV": -12.4, "upper_mark_eV": -3.2}, "Sb 5p": {"electrons_per_atom": 2.9, "centre_eV": -4.64, "lower_mark_eV": -8.7, "upper_mark_eV": -1.9}, "S 3p": {"electrons_per_atom": 4.6, "centre_eV": -4.68, "lower_mark_eV": -7.3, "upper_mark_eV": -1.8}}, "states_at_the_fermi_level_per_eV_per_atom": 0.42, "mean_states_per_eV_per_atom_in_ranges_from_the_fermi_level": {"−1.5 to 0 eV": 0.22, "−0.3 to 0 eV": 0.6, "0 to 0.3 eV": 0.2, "0 to 1.5 eV": 0.4}, "shares_at_the_fermi_level_percent": {"Pt 5d": 41, "S 3p": 27, "Sb 5p": 14, "Sb 5s": 11, "the rest": 7}, "states_at_the_fermi_level_per_eV_per_atom_of_its_element": {"Pt 5d": 0.51, "Sb 5s": 0.14, "Sb 5p": 0.18, "S 3p": 0.35}}, "structure": {"cell": {"a": 6.245}, "sites": [["Pt", "4a", 0.2571, 0.2571, 0.2571], ["Sb", "4a", 0.6286, 0.6286, 0.6286], ["S", "4a", 0.862, 0.862, 0.862]], "relaxed_in": "r²SCAN", "starting_structure": "a calculated one from the Materials Project"}, "ground_state": {"method": "r²SCAN", "program": "our DFT code", "energy_above_hull_meV_per_atom": 29, "magnetic_order": "none"}, "notes_on_the_results": {"notes": ["Within 1.5 eV of the Fermi level the density of states, per eV and atom and averaged over about 0.1 eV, is highest (0.68) at +1.10 eV. Unaveraged, it is under 0.002, as in a gap or a very light band, from about −1.66 to −0.86 eV."]}, "run_times": {"this_property": ["Our DFT code, r²SCAN single point with density of states (12 atoms, 6×6×6 k-mesh, 11×11×11 k-mesh for the density of states): 23 s on 16 vCPUs (AMD EPYC)."]}}